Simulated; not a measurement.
{"what": "Modifying a surface, as before an etch: added HF, on fluorinated anatase TiO₂(101), with 5.2 terminal F and 5.2 bridging F per nm²", "coverage": "8 HF molecules in the cell, which is 6.9 per nm², or 4/3 for each (1×1) cell of the unreconstructed face", "series": "The coverage changes, through 1, 2, 4, 6 and 8 in the cell.", "method": "Plane-wave PAW DFT in our DFT code, with a smooth cutoff centred on 570 eV, a Γ-centred 2×2 mesh, a dipole correction, and Gaussian smearing of 0.02 eV, extrapolated to zero. Slabs and gases were relaxed in r²SCAN+rVV10. RPBE, rev-vdW-DF2 and HSE06 are single points on the r²SCAN+rVV10 structures and lattice, and of those only rev-vdW-DF2 has dispersion. The cell keeps the untreated lattice, so a modified layer can be strained. Energies have no zero-point, thermal or spin–orbit terms, and none is a barrier. Each slab's energy had a search for lower electronic states, spin-polarised ones included (a lighter one in HSE06). Each gas is the lowest of a few shapes, in each functional's own lowest spin, which needn't be the measured ground state.", "starting_surface": "Ti₄₈F₂₄O₈₄, over 116.0 Å². The slab was cut from the bulk crystal, with 4 corrugated layers, of which the lowest is held. Some of the top layer's O were each exchanged for two F, at places that were sought with the learned potential PET-MAD and ranked in r²SCAN+rVV10. Its back has the same ending, which is held too.", "search": "Basin hopping with short anneals, on the learned potentials PET-MAD-XS and PET-MAD-S (1.6), which have no spin, tried 16,256 structures, with the added atoms on the surface, in its bonds and beneath it. From the lowest, 200 more were tried on another learned potential. The lowest structures at a lower coverage (repeated at other sites) were also tried here, first on a learned potential. The structure shown was missed by this coverage's own search, and made by repeating a lower coverage's changes at other sites. The surface's own atoms could move, but none was added or lost. A structure didn't count if a molecule had come off (but for a hydride that hydrogen bonds hold), if two like added atoms had bonded, if one lay among the held atoms, or if it stood over 6 Å above the starting top. DFT calculated 22 of them and relaxed 17, with PET-MAD-S choosing the optimiser's steps. The lowest in this cell needn't be the real surface's form, nor one that it can reach.", "known_errors": "This surface's values haven't been checked against measurements. On elemental metals, r²SCAN+rVV10 overbound 14 measured adatoms by a mean 12% of their bonds (0.41 eV), and RPBE erred by 5%. Against nine measured enthalpies of reactions among main-group gases, the bare electronic energies were off by a mean 2% (0.16 eV) in r²SCAN+rVV10, 8% in RPBE, 5% in rev-vdW-DF2 and 2% in HSE06. Against four of tungsten's fluorides, which also lack spin–orbit coupling, r²SCAN+rVV10 overbound by a mean 7% (0.9 eV). Removal energies haven't been checked against measurements, and aren't etch rates. They can jump by several eV between coverages, with how well the hole heals. Of about 1,600 whose remaining atoms another calculation also reached, a fifth were over 10% lower with the rest in its lowest known form. RPBE's removal energies can be far below the others'. In one test each on Si, TiN and HfO₂, relaxing the slabs in RPBE at its own volume raised them by 1, 5 and 19% (up to 0.65 eV), which closed under a fifth of that difference. A second search, twice as hard and from another seed, ended over 0.05 eV a cell above or below the first in 3 of 78 plain overlayers, and in 33 of 76 rebuilt layers. Those 33 differed by a median 3% of the mean reaction energy (0.04 eV), and four by over 10%. On the same structures and one k-point, VASP differed from our DFT code by a mean 0.7% in both 173 reaction energies (0.01 eV) and 100 removal energies (0.03 eV). Lower structures can still have been missed. A rebuilt layer's shift of levels depends on the structure that its search ended in, which all the methods share. In 76 such layers a second search moved it by a mean 22% (0.24 eV) in r²SCAN+rVV10, and by up to 2 eV, with a change of sign. It moved 78 plain overlayers' shifts by a mean 4%, and seven of those by 0.05 to 0.5 eV.", "lowest_structure_in_r²SCAN+rVV10": "Back bonds broken in the cell: 10. Added atoms that lie beneath a neighbour, other than H on N, O or a halogen: 0. Atoms other than H, N, O, S and halogens that lie over 1.2 Å from the starting places that they best match: 2 Ti (up to 3.0 Å; 2 lifted by over 1.5 Å, and at most 2.7). Still whole: 0 of the 8 HF. Formed, and still on the surface: 2 H₂O (2 bonded to an atom of the surface).", "reaction_energies_eV (negative is downhill)": [{"reaction": "HF(g) → HF(surface, split or whole)", "mean_from_the_starting_surface": {"r²SCAN+rVV10": -0.82, "RPBE": -0.51, "rev-vdW-DF2": -0.71, "HSE06": -0.65}, "methods_on_its_sign": "they agree", "mean_from_6_to_8_in_the_cell": {"r²SCAN+rVV10": -0.93, "RPBE": -0.17, "rev-vdW-DF2": -0.73, "HSE06": -0.64}}], "taking_off_an_atom": {"about": "The energy to take one atom of the surface into the gas, alone or with ligands from within 5 Å. PET-MAD-S ranked up to 12 unlike atoms that have enough within that reach, mostly with only their own and the nearest others, and DFT relaxed what the easiest of those left behind. That had no further search, so each value is an upper bound on its reaction's energy in this cell. A lone atom was taken from a modified site. Bonds and moves are net changes, since a like atom can drop into the hole. Only these products were tried.", "from_this_surface": [{"leaves_as": "H₂O(g)", "its_unpaired_electrons_in_r²SCAN+rVV10": 0, "energy_eV": {"r²SCAN+rVV10": 1.29, "RPBE": 0.43, "rev-vdW-DF2": 1.06, "HSE06": 0.94}, "methods_on_the_sign": "they agree", "bonds_cut": {"Ti–O": 1}, "its_ligands": "It had 2 of its 2 ligands already.", "atoms_tried": 1, "largest_move_of_the_rest_Å": 0.89}], "gave_no_value": ["TiF₄"]}, "the_modified_layer": {"about": "All in r²SCAN+rVV10, as means over each group. For the surface's own atoms, two numbers are the values before and after the modification. Bonds are judged by distance. A back bond joins two of the starting surface's atoms, other than H and terminal groups, and counts as broken once it's 25% longer or another atom has gone into it. ICOHP (more negative for a stronger covalent bond, and not a bond energy) and the bond order ICOBI come from our DFT code's own, still provisional projection, and compare only between bonds of the same elements. Bader's charges are left out where their basins are in doubt. Löwdin's depend on the projection, and show only trends.", "added_atoms": [{"atoms": "6 F, bonded to 1 Ti", "height_over_those_Å": 0.35, "Bader_charge_e": -0.62, "Löwdin_charge_e": -0.42, "F–Ti": {"length_Å": 1.778, "range_Å": [1.74, 1.8], "ICOHP_eV": -5.85, "ICOBI": 0.87}}, {"atoms": "2 F, bonded to 2 Ti", "height_over_those_Å": 0.19, "Bader_charge_e": -0.73, "Löwdin_charge_e": -0.49, "F–Ti": {"length_Å": 1.978, "ICOHP_eV": -3.31, "ICOBI": 0.38}}, {"atoms": "8 H, bonded to 1 O", "height_over_those_Å": 0.18, "Bader_charge_e": 0.67, "Löwdin_charge_e": 0.43, "H–O": {"length_Å": 0.981, "ICOHP_eV": -9.27, "ICOBI": 0.71}}], "lowest_and_highest_added_atom_over_the_starting_top_Å": [-2.59, 2.6], "mean_distance_to_the_nearest_like_added_atom_Å": {"H": 2.01, "F": 3.38}, "the_surface's_atoms": [{"atoms": "4 O, bonded to 1 H of the added atoms", "rise_Å": 0.16, "Bader_charge_e": [-1.18, -1.23], "change_of_Löwdin_charge_e": 0.02, "back_bonds_an_atom": {"before": 3.0, "kept": 2.0, "broken": 1.0}, "kept_back_bonds": {"to": "Ti", "length_Å": [1.963, 1.971], "ICOHP_eV": [-3.98, -3.85], "ICOBI": [0.59, 0.566]}}, {"atoms": "2 lifted O, bonded to 2 H of the added atoms", "rise_Å": 4.12, "Bader_charge_e": [-1.18, -1.2], "change_of_Löwdin_charge_e": 0.07, "back_bonds_an_atom": {"before": 3.0, "kept": 1.0, "broken": 2.0}, "kept_back_bonds": {"to": "Ti", "length_Å": [1.966, 2.075], "ICOHP_eV": [-3.85, -2.91], "ICOBI": [0.589, 0.415]}}, {"atoms": "4 Ti, bonded to 1 F of the added atoms", "rise_Å": -0.02, "Bader_charge_e": [2.38, 2.4], "change_of_Löwdin_charge_e": 0.04, "back_bonds_an_atom": {"before": 6.0, "kept": 5.0, "broken": 1.0}, "kept_back_bonds": {"to": "F, O", "length_Å": [1.944, 1.921], "ICOHP_eV": [-4.16, -4.43], "ICOBI": [0.604, 0.658]}}, {"atoms": "2 lifted Ti, bonded to 3 F of the added atoms", "rise_Å": 2.73, "Bader_charge_e": [2.42, 2.48], "change_of_Löwdin_charge_e": 0.11, "back_bonds_an_atom": {"before": 5.0, "kept": 2.0, "broken": 3.0}, "kept_back_bonds": {"to": "F, O", "length_Å": [1.979, 2.146], "ICOHP_eV": [-3.51, -2.3], "ICOBI": [0.489, 0.292]}}], "broken_back_bonds_in_the_cell": 10}, "levels_eV": {"about": "The edges are the highest filled and lowest empty levels on the mesh, from the vacuum over the top face. The whole slab's are often states of its untreated back, so the upper half's take only levels with a third or more of their weight above about the starting slab's middle, and can jump by 1 eV or more as a level crosses that share. They are a thin slab's, which may be surface states, and aren't the bulk's ionisation energy or electron affinity.", "edges": {"r²SCAN+rVV10": {"before": {"whole_slab": [-9.61, -6.77], "upper_half": [-9.61, -6.77]}, "after": {"whole_slab": [-9.32, -6.46], "upper_half": [-9.32, -6.46]}}, "HSE06": {"before": {"whole_slab": [-10.49, -6.5], "upper_half": [-10.49, -6.5]}, "after": {"whole_slab": [-10.19, -6.18], "upper_half": [-10.19, -6.18]}}}, "rise_of_the_vacuum_level_over_the_held_atoms'_potential": {"r²SCAN+rVV10": -0.32, "RPBE": -0.29, "rev-vdW-DF2": -0.3, "HSE06": -0.33}}, "other_structures": {"others_that_r²SCAN+rVV10_relaxed_to_within_0.01_to_0.2_eV_a_cell": 1, "some_with_other_sites_or_bonds (which needn't be the next lowest)": [{"r²SCAN+rVV10_energy_above_this_one_eV_a_cell": 0.41, "added_atoms": "8 H bonded to 1 O; 6 F bonded to 1 Ti; 2 F bonded to 2 Ti. Broken bonds of the surface's own: 14. New ones: 2."}, {"r²SCAN+rVV10_energy_above_this_one_eV_a_cell": 2.83, "added_atoms": "8 H bonded to 1 F; 7 F bonded to 1 H; 1 F bonded to 1 H and 1 Ti. Broken bonds of the surface's own: 0."}]}, "structure": {"about": "Relaxed in r²SCAN+rVV10, in Cartesian Å, and without its 96 deepest atoms.", "cell": [[11.325, 0.0, 0.0], [0.0, 10.247, 0.0], [0.0, 0.0, 35.0]], "added": ["F 5.65 1.60 19.62", "F 11.32 6.72 19.62", "H 0.77 9.96 18.29", "H 6.43 4.84 18.29", "H 4.88 4.84 18.29", "H 10.54 9.96 18.29", "F 3.90 2.64 17.81", "F 9.56 7.77 17.81", "F 7.41 2.64 17.80", "F 1.75 7.77 17.80", "H 6.89 0.79 15.88", "H 4.42 0.79 15.88", "H 1.22 5.92 15.88", "H 10.08 5.92 15.88", "F 11.32 4.07 14.43", "F 5.65 9.20 14.43"], "others": ["O 5.65 4.35 18.63", "O 11.32 9.48 18.63", "Ti 5.65 2.36 18.06", "Ti 11.32 7.48 18.06", "F 1.74 0.61 17.05", "F 9.57 0.61 17.05", "F 7.40 5.74 17.05", "F 3.90 5.74 17.05", "F 5.65 0.84 16.93", "F 11.32 5.97 16.93", "F 5.65 3.31 16.05", "F 11.32 8.43 16.05", "F 1.86 2.93 15.92", "F 3.79 8.05 15.92", "F 9.45 2.93 15.92", "F 7.52 8.05 15.92", "Ti 1.81 1.07 15.32", "Ti 9.50 1.07 15.32", "Ti 3.83 6.19 15.32", "Ti 7.47 6.19 15.32", "O 3.73 0.61 15.20", "O 7.57 0.61 15.20", "O 9.40 5.73 15.20", "O 1.91 5.73 15.20", "O 11.32 0.83 15.01", "O 5.65 5.95 15.01", "O 7.53 4.40 14.43", "O 1.86 9.53 14.43", "O 3.78 4.40 14.43", "O 9.44 9.53 14.43", "Ti 5.65 3.87 14.28", "Ti 11.32 8.99 14.28", "Ti 1.96 4.02 14.25", "Ti 9.35 4.02 14.25", "Ti 7.62 9.14 14.25", "Ti 3.69 9.14 14.25", "O 9.33 2.18 13.63", "O 1.98 2.18 13.63", "O 7.65 7.30 13.63", "O 3.66 7.30 13.63", "O 5.65 2.22 13.58", "O 11.32 7.34 13.58", "O 9.46 4.36 12.44", "O 1.85 4.36 12.44", "O 3.80 9.48 12.44", "O 7.51 9.48 12.44", "O 5.65 4.36 12.40", "O 11.32 9.49 12.40", "Ti 5.65 2.49 11.76", "Ti 11.32 7.61 11.76", "Ti 9.42 2.45 11.73", "Ti 1.88 2.45 11.73", "Ti 7.55 7.58 11.73", "Ti 3.76 7.58 11.73", "O 11.32 2.11 11.60", "O 5.65 7.24 11.60", "O 9.43 7.25 11.52", "O 7.54 2.13 11.52", "O 3.77 2.13 11.52", "O 1.88 7.25 11.52"]}, "run_times": ["r²SCAN+rVV10 relaxation of the starting surface in our DFT code, with other functionals' single points (156 atoms): 939 s on 16 vCPUs (AMD EPYC).", "r²SCAN+rVV10 relaxations of a gas in our DFT code, with other functionals' single points, 2 runs (2 to 3 atoms): 800 to 1,851 s each on 8 vCPUs (AMD EPYC).", "relaxations with the treatment undone, on the learned potential PET-MAD-S (1.6): 52 s on 16 vCPUs (AMD EPYC).", "HSE06 single points in our DFT code, from r²SCAN+rVV10's states, 2 runs (156 to 172 atoms): 67 to 119 s each on one H100.", "basin hopping on the learned potentials PET-MAD-XS and PET-MAD-S (1.6), 2 runs (172 atoms): 6,715 to 8,777 s each on 16 vCPUs (Intel Xeon).", "random changes to structures, with no calculation: 15 s on 4 vCPUs (AMD EPYC).", "relaxations with a learned potential, and not DFT, 2 runs (172 atoms): 4 to 26 s each on one shared H100.", "r²SCAN+rVV10 relaxations of a coverage's candidates in our DFT code, with other functionals' single points, 2 runs (172 atoms): 2,281 to 9,281 s each on 16 vCPUs (AMD EPYC 9755, Intel Xeon).", "r²SCAN+rVV10 relaxations of the surfaces that products leave behind, in our DFT code, with other functionals' single points, 2 runs (167 to 169 atoms): 1,611 to 1,774 s each on 16 vCPUs (Intel Xeon 6975P-C)."]}